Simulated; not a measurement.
{"formula": "La3Ni2In3", "space_group": "P-62m", "property": "orbital make-up of the electronic states", "method": {"name": "r²SCAN, with Löwdin's projections of the states", "program": "our DFT code", "known_error": "In our tests on 61 crystals, our DFT code and VASP agreed within 0.05 eV on a centre and 1 point on a share nine times in ten, but another choice of orbitals often changes a share by 10 to 60% of itself, and typically moves a centre by 0.1 eV, or by 0.3 for an early metal's d and 0.7 for a metal's p."}, "notes": ["Our DFT code projects the states on free atoms' orbitals, made orthogonal by Löwdin's method, and our own script averages over energy, so counts and shares are approximate.", "A shell's centre is the mean energy of the middle 80% of its filled states, over all its element's atoms, and its marks are the means around their 10% and 90% points. Its count includes its share of the bonds, so a formally empty shell has one too.", "Energies are from the Fermi level, and states are counted down to −12 eV, or −17 for La 5d, In 5s and In 5p. A shell may have gaps between its marks, so its centre is a mean and needn't be a level. Weight in a distant band can pull a mark far out, and the centre too.", "Densities of states are of both spins, and are converged to about 5%, except beside narrow peaks and in dips. Those at the Fermi level are averaged over about 0.1 eV, so beside a steep edge they take in its tail.", "The rest of the states lies in shells that aren't named, such as most elements' outer s, or in no orbital, as between the atoms. Most metals' empty p shells aren't projected on, so their neighbours' counts and shares take in part of that weight.", "The d shell of La is wide enough to take in part of the neighbours' states, so its weight in the filled states and at the Fermi level can be too high.", "The f shell of La is empty in the free atom, so its count is mixed in from other states, and its weight in the filled states and at the Fermi level depends much on the projection.", "These states are calculated without spin–orbit coupling, which would split In 5p."], "caution": "The crystal's structure or ground state is in some doubt; see the notes after the results.", "values": {"filled_shells": {"La 5d": {"electrons_per_atom": 2.3, "centre_eV": -1.97, "lower_mark_eV": -5.0, "upper_mark_eV": -0.3}, "La 4f": {"electrons_per_atom": 0.2, "centre_eV": -1.14, "lower_mark_eV": -2.7, "upper_mark_eV": -0.1}, "Ni 3d": {"electrons_per_atom": 8.9, "centre_eV": -1.57, "lower_mark_eV": -2.1, "upper_mark_eV": -1.0}, "In 5s": {"electrons_per_atom": 1.2, "centre_eV": -5.37, "lower_mark_eV": -7.0, "upper_mark_eV": -2.6}, "In 5p": {"electrons_per_atom": 2.0, "centre_eV": -1.89, "lower_mark_eV": -5.4, "upper_mark_eV": -0.3}}, "states_at_the_fermi_level_per_eV_per_atom": 0.74, "mean_states_per_eV_per_atom_in_ranges_from_the_fermi_level": {"−1.5 to 0 eV": 1.15, "−0.3 to 0 eV": 0.87, "0 to 0.3 eV": 0.53, "0 to 1.5 eV": 0.69}, "shares_at_the_fermi_level_percent": {"La 5d": 37, "In 5p": 35, "Ni 3d": 13, "La 4f": 5, "In 5s": 2, "the rest": 8}, "states_at_the_fermi_level_per_eV_per_atom_of_its_element": {"La 5d": 0.73, "La 4f": 0.11, "Ni 3d": 0.38, "In 5s": 0.036, "In 5p": 0.68}}, "structure": {"cell": {"a": 7.733, "c": 3.873}, "sites": [["La", "3f", 0.4211, 0, 0], ["Ni", "2d", "1/3", "2/3", 0.5], ["In", "3g", 0.7678, 0, 0.5]], "relaxed_in": "r²SCAN", "starting_structure": "a guess, made by putting other elements into a known structure and scaling its cell"}, "ground_state": {"method": "r²SCAN", "program": "our DFT code", "energy_above_hull_meV_per_atom": 96, "magnetic_order": "none"}, "notes_on_the_results": {"notes": ["Within 1.5 eV of the Fermi level the density of states, per eV and atom and averaged over about 0.1 eV, is highest (2.92) at the lower end of that range. Within 1.5 eV of the Fermi level it is lowest (0.43) at +0.40 eV.", "The remaining notes are on the crystal's structure and ground state.", "Another structure of this formula, one from OQMD in space group C2/m, lies 73 meV per atom below the crystal."]}, "run_times": {"this_property": ["Our DFT code, r²SCAN single point with density of states (8 atoms, 324 k-points, 1,700-point k-mesh for the density of states): 1.9 min on 4 vCPUs (Intel Xeon)."]}}